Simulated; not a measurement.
{"formula": "CsZnPO4", "space_group": "Pna2_1", "property": "infrared spectrum", "method": {"name": "r²SCAN, from the harmonic vibrations at Γ and the Born charges", "program": "dft", "known_error": "In our tests of r²SCAN on 200 measured infrared and Raman lines of 41 crystals, half of the frequencies were within 1.6% and nine in ten within 7%, soft ones worst, but no intensity was compared with a measurement."}, "notes": ["By symmetry, the optical modes are 21A2, seen in Raman spectra alone; and 20A1 + 20B1 + 20B2, seen in both Raman and infrared spectra.", "Only a few kinds of bond are examined in naming a mode's motion, so it may also stretch others.", "The lines are at their harmonic, transverse frequencies, and a negative one is imaginary. Stability away from Γ wasn't calculated. Intensities are areas, averaged over directions and for a mole of the formula as it's written. A relative one has the largest as 100, and is null where symmetry forbids the line. Brackets give the direction of the field that is absorbed. Only the main shares of the kinetic energy are given.", "The remaining notes are on the crystal's structure and ground state.", "The gap in r²SCAN is typically 20 to 30% too narrow, by our tests."], "caution": "Some of these results are doubtful; see the notes after them.", "values": {"infrared_active_lines": 60, "strongest_line_cm-1": null, "as_calculated_for_the_unstable_structure": {"strongest_line_cm-1": 1001, "its_intensity_km_per_mol": 871, "total_intensity_km_per_mol": 3931, "highest_polar_longitudinal_frequency_cm-1": 1165, "lines": [{"frequency_cm-1": -30, "symmetry": "A2", "relative_intensity": null, "raman_active": true, "kinetic_energy": "O 58%, Cs 31%"}, {"frequency_cm-1": 37, "symmetry": "A1 (∥ c)", "relative_intensity": 0, "raman_active": true, "kinetic_energy": "O 47%, Zn 25%, Cs 21%"}, {"frequency_cm-1": 47, "symmetry": "B1 (∥ a)", "relative_intensity": 0, "raman_active": true, "kinetic_energy": "Cs 91%"}, {"frequency_cm-1": 48, "symmetry": "B2 (∥ b)", "relative_intensity": 0, "raman_active": true, "kinetic_energy": "Cs 66%, O 24%"}, {"frequency_cm-1": 51, "symmetry": "A1 (∥ c)", "relative_intensity": 0, "raman_active": true, "kinetic_energy": "Cs 88%"}, {"frequency_cm-1": 55, "symmetry": "B1 (∥ a)", "relative_intensity": 0, "raman_active": true, "kinetic_energy": "Cs 84%"}, {"frequency_cm-1": 58, "symmetry": "B1 (∥ a)", "relative_intensity": 1, "raman_active": true, "kinetic_energy": "O 52%, Cs 21%, Zn 20%"}, {"frequency_cm-1": 58, "symmetry": "A2", "relative_intensity": null, "raman_active": true, "kinetic_energy": "Cs 88%"}, {"frequency_cm-1": 60, "symmetry": "A1 (∥ c)", "relative_intensity": 0, "raman_active": true, "kinetic_energy": "Cs 80%"}, {"frequency_cm-1": 62, "symmetry": "B2 (∥ b)", "relative_intensity": 0, "raman_active": true, "kinetic_energy": "O 52%, Zn 29%"}, {"frequency_cm-1": 67, "symmetry": "B2 (∥ b)", "relative_intensity": 0, "raman_active": true, "kinetic_energy": "Cs 77%"}, {"frequency_cm-1": 68, "symmetry": "A2", "relative_intensity": null, "raman_active": true, "kinetic_energy": "Cs 64%, O 27%"}, {"frequency_cm-1": 70, "symmetry": "A2", "relative_intensity": null, "raman_active": true, "kinetic_energy": "Cs 95%"}, {"frequency_cm-1": 77, "symmetry": "B2 (∥ b)", "relative_intensity": 2, "raman_active": true, "kinetic_energy": "Cs 66%, Zn 15%"}, {"frequency_cm-1": 80, "symmetry": "A1 (∥ c)", "relative_intensity": 1, "raman_active": true, "kinetic_energy": "Cs 44%, O 26%, Zn 21%"}, {"frequency_cm-1": 81, "symmetry": "A2", "relative_intensity": null, "raman_active": true, "kinetic_energy": "O 42%, Zn 36%"}, {"frequency_cm-1": 85, "symmetry": "B1 (∥ a)", "relative_intensity": 1, "raman_active": true, "kinetic_energy": "O 38%, Cs 37%, Zn 19%"}, {"frequency_cm-1": 92, "symmetry": "B2 (∥ b)", "relative_intensity": 1, "raman_active": true, "kinetic_energy": "O 59%, Zn 20%, Cs 19%"}, {"frequency_cm-1": 103, "symmetry": "A1 (∥ c)", "relative_intensity": 0, "raman_active": true, "kinetic_energy": "Zn 54%, O 30%"}, {"frequency_cm-1": 104, "symmetry": "B1 (∥ a)", "relative_intensity": 0, "raman_active": true, "kinetic_energy": "O 44%, Zn 39%"}, {"frequency_cm-1": 115, "symmetry": "B2 (∥ b)", "relative_intensity": 0, "raman_active": true, "kinetic_energy": "O 48%, Zn 26%, P 15%"}, {"frequency_cm-1": 116, "symmetry": "A1 (∥ c)", "relative_intensity": 0, "raman_active": true, "kinetic_energy": "O 75%"}, {"frequency_cm-1": 125, "symmetry": "B2 (∥ b)", "relative_intensity": 0, "raman_active": true, "kinetic_energy": "O 71%"}, {"frequency_cm-1": 125, "symmetry": "A2", "relative_intensity": null, "raman_active": true, "kinetic_energy": "O 79%", "motion": "turns PO₄ groups"}, {"frequency_cm-1": 128, "symmetry": "A1 (∥ c)", "relative_intensity": 7, "raman_active": true, "kinetic_energy": "O 82%", "motion": "turns PO₄ groups"}, {"frequency_cm-1": 134, "symmetry": "B1 (∥ a)", "relative_intensity": 0, "raman_active": true, "kinetic_energy": "O 69%"}, {"frequency_cm-1": 138, "symmetry": "A2", "relative_intensity": null, "raman_active": true, "kinetic_energy": "Zn 53%, O 37%"}, {"frequency_cm-1": 153, "symmetry": "A2", "relative_intensity": null, "raman_active": true, "kinetic_energy": "Zn 50%, O 32%, P 18%"}, {"frequency_cm-1": 155, "symmetry": "B1 (∥ a)", "relative_intensity": 3, "raman_active": true, "kinetic_energy": "O 45%, Zn 45%"}, {"frequency_cm-1": 203, "symmetry": "B1 (∥ a)", "relative_intensity": 5, "raman_active": true, "kinetic_energy": "O 67%, Zn 20%"}, {"frequency_cm-1": 206, "symmetry": "B2 (∥ b)", "relative_intensity": 4, "raman_active": true, "kinetic_energy": "O 57%, Zn 37%"}, {"frequency_cm-1": 222, "symmetry": "A1 (∥ c)", "relative_intensity": 0, "raman_active": true, "kinetic_energy": "Zn 58%, O 38%"}, {"frequency_cm-1": 224, "symmetry": "A2", "relative_intensity": null, "raman_active": true, "kinetic_energy": "O 50%, Zn 40%"}, {"frequency_cm-1": 243, "symmetry": "B2 (∥ b)", "relative_intensity": 9, "raman_active": true, "kinetic_energy": "O 66%, Zn 29%"}, {"frequency_cm-1": 245, "symmetry": "B1 (∥ a)", "relative_intensity": 6, "raman_active": true, "kinetic_energy": "O 53%, Zn 39%"}, {"frequency_cm-1": 248, "symmetry": "A1 (∥ c)", "relative_intensity": 3, "raman_active": true, "kinetic_energy": "O 60%, Zn 33%"}, {"frequency_cm-1": 255, "symmetry": "A2", "relative_intensity": null, "raman_active": true, "kinetic_energy": "O 54%, Zn 32%"}, {"frequency_cm-1": 274, "symmetry": "B1 (∥ a)", "relative_intensity": 3, "raman_active": true, "kinetic_energy": "O 64%, Zn 23%"}, {"frequency_cm-1": 276, "symmetry": "A1 (∥ c)", "relative_intensity": 0, "raman_active": true, "kinetic_energy": "O 78%"}, {"frequency_cm-1": 277, "symmetry": "A2", "relative_intensity": null, "raman_active": true, "kinetic_energy": "O 70%, P 18%"}, {"frequency_cm-1": 279, "symmetry": "A1 (∥ c)", "relative_intensity": 13, "raman_active": true, "kinetic_energy": "O 59%, Zn 35%"}, {"frequency_cm-1": 279, "symmetry": "B2 (∥ b)", "relative_intensity": 1, "raman_active": true, "kinetic_energy": "O 56%, Zn 38%"}, {"frequency_cm-1": 290, "symmetry": "B2 (∥ b)", "relative_intensity": 5, "raman_active": true, "kinetic_energy": "O 53%, Zn 36%"}, {"frequency_cm-1": 293, "symmetry": "A2", "relative_intensity": null, "raman_active": true, "kinetic_energy": "O 63%, Zn 30%"}, {"frequency_cm-1": 310, "symmetry": "B1 (∥ a)", "relative_intensity": 3, "raman_active": true, "kinetic_energy": "O 53%, Zn 38%"}, {"frequency_cm-1": 404, "symmetry": "A1 (∥ c)", "relative_intensity": 0, "raman_active": true, "kinetic_energy": "O 90%", "motion": "bends PO₄ groups"}, {"frequency_cm-1": 405, "symmetry": "A2", "relative_intensity": null, "raman_active": true, "kinetic_energy": "O 92%", "motion": "bends PO₄ groups"}, {"frequency_cm-1": 406, "symmetry": "B1 (∥ a)", "relative_intensity": 1, "raman_active": true, "kinetic_energy": "O 93%", "motion": "bends PO₄ groups"}, {"frequency_cm-1": 410, "symmetry": "B2 (∥ b)", "relative_intensity": 2, "raman_active": true, "kinetic_energy": "O 91%", "motion": "bends PO₄ groups"}, {"frequency_cm-1": 438, "symmetry": "A1 (∥ c)", "relative_intensity": 4, "raman_active": true, "kinetic_energy": "O 91%", "motion": "bends PO₄ groups"}, {"frequency_cm-1": 441, "symmetry": "A2", "relative_intensity": null, "raman_active": true, "kinetic_energy": "O 91%", "motion": "bends PO₄ groups"}, {"frequency_cm-1": 443, "symmetry": "B1 (∥ a)", "relative_intensity": 0, "raman_active": true, "kinetic_energy": "O 90%", "motion": "bends PO₄ groups"}, {"frequency_cm-1": 450, "symmetry": "B2 (∥ b)", "relative_intensity": 0, "raman_active": true, "kinetic_energy": "O 91%", "motion": "bends PO₄ groups"}, {"frequency_cm-1": 566, "symmetry": "A1 (∥ c)", "relative_intensity": 7, "raman_active": true, "kinetic_energy": "O 67%, P 29%", "motion": "bends PO₄ groups"}, {"frequency_cm-1": 566, "symmetry": "B1 (∥ a)", "relative_intensity": 0, "raman_active": true, "kinetic_energy": "O 69%, P 28%", "motion": "bends PO₄ groups"}, {"frequency_cm-1": 567, "symmetry": "A2", "relative_intensity": null, "raman_active": true, "kinetic_energy": "O 69%, P 28%", "motion": "bends PO₄ groups"}, {"frequency_cm-1": 568, "symmetry": "B2 (∥ b)", "relative_intensity": 4, "raman_active": true, "kinetic_energy": "O 68%, P 29%", "motion": "bends PO₄ groups"}, {"frequency_cm-1": 573, "symmetry": "B2 (∥ b)", "relative_intensity": 6, "raman_active": true, "kinetic_energy": "O 68%, P 29%", "motion": "bends PO₄ groups"}, {"frequency_cm-1": 574, "symmetry": "A2", "relative_intensity": null, "raman_active": true, "kinetic_energy": "O 72%, P 25%", "motion": "bends PO₄ groups"}, {"frequency_cm-1": 575, "symmetry": "A1 (∥ c)", "relative_intensity": 2, "raman_active": true, "kinetic_energy": "O 70%, P 27%", "motion": "bends PO₄ groups"}, {"frequency_cm-1": 579, "symmetry": "B1 (∥ a)", "relative_intensity": 4, "raman_active": true, "kinetic_energy": "O 73%, P 24%", "motion": "bends PO₄ groups"}, {"frequency_cm-1": 598, "symmetry": "B2 (∥ b)", "relative_intensity": 1, "raman_active": true, "kinetic_energy": "O 69%, P 30%", "motion": "bends PO₄ groups"}, {"frequency_cm-1": 598, "symmetry": "B1 (∥ a)", "relative_intensity": 10, "raman_active": true, "kinetic_energy": "O 70%, P 29%", "motion": "bends PO₄ groups"}, {"frequency_cm-1": 604, "symmetry": "A1 (∥ c)", "relative_intensity": 2, "raman_active": true, "kinetic_energy": "O 69%, P 28%", "motion": "bends PO₄ groups"}, {"frequency_cm-1": 618, "symmetry": "A2", "relative_intensity": null, "raman_active": true, "kinetic_energy": "O 71%, P 24%", "motion": "bends PO₄ groups"}, {"frequency_cm-1": 983, "symmetry": "B2 (∥ b)", "relative_intensity": 13, "raman_active": true, "kinetic_energy": "O 93%", "motion": "stretches P–O"}, {"frequency_cm-1": 984, "symmetry": "B1 (∥ a)", "relative_intensity": 3, "raman_active": true, "kinetic_energy": "O 93%", "motion": "stretches P–O"}, {"frequency_cm-1": 984, "symmetry": "A2", "relative_intensity": null, "raman_active": true, "kinetic_energy": "O 94%", "motion": "stretches P–O"}, {"frequency_cm-1": 984, "symmetry": "A1 (∥ c)", "relative_intensity": 3, "raman_active": true, "kinetic_energy": "O 89%", "motion": "stretches P–O"}, {"frequency_cm-1": 1001, "symmetry": "B2 (∥ b)", "relative_intensity": 10, "raman_active": true, "kinetic_energy": "O 59%, P 41%", "motion": "stretches P–O antisymmetrically"}, {"frequency_cm-1": 1001, "symmetry": "A1 (∥ c)", "relative_intensity": 100, "raman_active": true, "kinetic_energy": "O 59%, P 41%", "motion": "stretches P–O antisymmetrically"}, {"frequency_cm-1": 1006, "symmetry": "A2", "relative_intensity": null, "raman_active": true, "kinetic_energy": "O 60%, P 40%", "motion": "stretches P–O antisymmetrically"}, {"frequency_cm-1": 1011, "symmetry": "B1 (∥ a)", "relative_intensity": 0, "raman_active": true, "kinetic_energy": "O 61%, P 39%", "motion": "stretches P–O antisymmetrically"}, {"frequency_cm-1": 1034, "symmetry": "B2 (∥ b)", "relative_intensity": 90, "raman_active": true, "kinetic_energy": "O 66%, P 34%", "motion": "stretches P–O antisymmetrically"}, {"frequency_cm-1": 1036, "symmetry": "A1 (∥ c)", "relative_intensity": 8, "raman_active": true, "kinetic_energy": "O 67%, P 33%", "motion": "stretches P–O antisymmetrically"}, {"frequency_cm-1": 1054, "symmetry": "B1 (∥ a)", "relative_intensity": 84, "raman_active": true, "kinetic_energy": "O 62%, P 38%", "motion": "stretches P–O antisymmetrically"}, {"frequency_cm-1": 1066, "symmetry": "A2", "relative_intensity": null, "raman_active": true, "kinetic_energy": "O 64%, P 36%", "motion": "stretches P–O antisymmetrically"}, {"frequency_cm-1": 1073, "symmetry": "A1 (∥ c)", "relative_intensity": 0, "raman_active": true, "kinetic_energy": "O 66%, P 34%", "motion": "stretches P–O antisymmetrically"}, {"frequency_cm-1": 1128, "symmetry": "A2", "relative_intensity": null, "raman_active": true, "kinetic_energy": "O 63%, P 37%", "motion": "stretches P–O antisymmetrically"}, {"frequency_cm-1": 1134, "symmetry": "B1 (∥ a)", "relative_intensity": 21, "raman_active": true, "kinetic_energy": "O 65%, P 35%", "motion": "stretches P–O antisymmetrically"}, {"frequency_cm-1": 1138, "symmetry": "B2 (∥ b)", "relative_intensity": 0, "raman_active": true, "kinetic_energy": "O 65%, P 35%", "motion": "stretches P–O antisymmetrically"}]}}, "structure": {"cell": {"a": 9.387, "b": 9.269, "c": 5.406}, "sites": [["Cs", "4a", 0.0033, 0.2061, 0], ["Zn", "4a", 0.174, 0.5852, 0.0056], ["P", "4a", 0.1923, 0.4134, 0.5068], ["O", "4a", 0.0306, 0.3928, 0.5098], ["O", "4a", 0.2361, 0.7757, 0.105], ["O", "4a", 0.2362, 0.5411, 0.6743], ["O", "4a", 0.2449, 0.4447, 0.2411]], "relaxed_in": "r²SCAN", "starting_structure": "a calculated one from the Materials Project"}, "ground_state": {"method": "r²SCAN", "program": "dft", "energy_above_hull_meV_per_atom": 0, "magnetic_order": "none"}, "notes_on_the_results": {"notes": ["The second strongest line, at 1034 cm⁻¹, is 90% as strong as the strongest, so a small error could make them change places. No line or strength counts as a value, since the structure is unstable.", "The Born charges, as means over directions and each element's atoms, are 1.34 for Cs, 2.13 for Zn, 3.44 for P and −1.73 for O. A line's dipole needn't follow from the mean Born charges, since their principal values run from −2.91 to −1.08 for O.", "An imaginary frequency means that in r²SCAN the crystal would distort along that vibration. Moving the atoms along the vibration at 30i cm⁻¹ would lower the space group to P2_1."]}, "run_times": {"this_property": ["r²SCAN DFPT Γ-point phonons, permittivity and Born charges with their ground state (28 atoms, 24 k-points, further k-points of its own for the field's response): 2.7 min on 16 vCPUs (Intel Xeon)."]}}